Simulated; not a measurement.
{"formula": "CeAc2CuS5", "space_group": "Cmc2_1", "property": "orbital make-up of the electronic states", "method": {"name": "r²SCAN, with Löwdin's projections of the states", "program": "our DFT code", "known_error": "In our tests on 61 crystals, our DFT code and VASP agreed within 0.05 eV on a centre and 1 point on a share nine times in ten, but another choice of orbitals often changes a share by 10 to 60% of itself, and typically moves a centre by 0.1 eV, or by 0.3 for an early metal's d and 0.7 for a metal's p."}, "notes": ["Our DFT code projects the states on free atoms' orbitals, made orthogonal by Löwdin's method, and our own script averages over energy, so counts and shares are approximate.", "A shell's centre is the mean energy of the middle 80% of its filled states, over all its element's atoms, and its marks are the means around their 10% and 90% points. Its count includes its share of the bonds, so a formally empty shell has one too.", "Energies are from the Fermi level, and states are counted down to −12 eV, or −17 for Ce 5d, Ac 6d and S 3p. A shell may have gaps between its marks, so its centre is a mean and needn't be a level. Weight in a distant band can pull a mark far out, and the centre too.", "Densities of states are of both spins, and are converged to about 5%, except beside narrow peaks and in dips. Those at the Fermi level are averaged over about 0.1 eV, so beside a steep edge they take in its tail.", "Most metals' empty p shells aren't projected on, so their neighbours' counts and shares take in part of that weight.", "The d shells of Ce and Ac are wide enough to take in part of the neighbours' states, so their weight in the filled states and at the Fermi level can be too high.", "The f shell of Ac is empty in the free atom, so its count is mixed in from other states, and its weight in the filled states and at the Fermi level depends much on the projection.", "These states are calculated without spin–orbit coupling, which would split Ce 4f.", "The remaining notes are on the crystal's structure and ground state.", "r²SCAN leaves the 4f electron of trivalent Ce at the Fermi level, which can make an insulator a metal. A partly filled 4f shell has several states in r²SCAN, and a calculation can end in one that is up to 0.1 eV per atom above the lowest.", "r²SCAN can give a metal moments that are too large, or that the real one lacks, and can choose the wrong order."], "caution": "The crystal's structure or ground state is in some doubt; see the notes after the results.", "structure": {"cell": {"a": 4.117, "b": 17.024, "c": 12.516}, "sites": [["Ce", "4a", 0, 0.1769, 0], ["Cu", "4a", 0, 0.452, 0.394], ["Ac", "4a", 0, 0.1131, 0.6664], ["Ac", "4a", 0, 0.1225, 0.3184], ["S", "4a", 0, 0.0153, 0.9764], ["S", "4a", 0, 0.2981, 0.6585], ["S", "4a", 0, 0.3174, 0.3398], ["S", "4a", 0, 0.3434, 0.9929], ["S", "4a", 0, 0.4914, 0.7269]], "relaxed_in": "r²SCAN", "starting_structure": "a calculated one from the Alexandria database"}, "values": {"filled_shells": {"Ce 5d": {"electrons_per_atom": 1.8, "centre_eV": null, "lower_mark_eV": null, "upper_mark_eV": -1.9}, "Ce 4f": {"electrons_per_atom": 1.2, "centre_eV": -0.31, "lower_mark_eV": -2.6, "upper_mark_eV": 0.0}, "Cu 3d": {"electrons_per_atom": 9.7, "centre_eV": -2.34, "lower_mark_eV": -4.0, "upper_mark_eV": -1.1}, "Ac 6d": {"electrons_per_atom": 1.8, "centre_eV": null, "lower_mark_eV": null, "upper_mark_eV": -2.3}, "Ac 5f": {"electrons_per_atom": 0.4, "centre_eV": -3.19, "lower_mark_eV": -4.8, "upper_mark_eV": -1.4}, "S 3p": {"electrons_per_atom": 4.7, "centre_eV": -3.47, "lower_mark_eV": -4.9, "upper_mark_eV": -1.7}}, "states_at_the_fermi_level_per_eV_per_atom": null, "mean_states_per_eV_per_atom_in_ranges_from_the_fermi_level": {"−1.5 to 0 eV": 0.43, "−0.3 to 0 eV": 0.37, "0 to 0.3 eV": 0.048, "0 to 1.5 eV": 0.33}, "shares_at_the_fermi_level_percent": {"Ce 4f": 94, "Ac 6d": 3, "Ce 5d": 1, "Cu 3d": 1, "S 3p": 1}, "states_at_the_fermi_level_per_eV_per_atom_of_its_element": null}, "ground_state": {"method": "r²SCAN", "program": "our DFT code", "energy_above_hull_meV_per_atom": 10, "magnetic_order": "ferromagnetic", "kind_of_order_is_decided_in_this_method": false}, "notes_on_the_results": {"notes": ["Part of Ce 5d lies far down, among the s bands, which pull its lower mark down to −12.7 eV, and can pull its centre too, which comes out at −4.57 eV, so neither is given as a value.", "Part of Ac 6d lies far down, among the s bands, which pull its lower mark down to −13.2 eV, and can pull its centre too, which comes out at −5.21 eV, so neither is given as a value.", "No value is given for the states at the Fermi level, since the states vary too steeply with energy there for an average to describe them.", "Within 1.5 eV of the Fermi level the density of states, per eV and atom and averaged over about 0.1 eV, is highest (1.16) at +1.05 eV. It stays above half of that from +0.93 to +1.23 eV. Within 1.5 eV of the Fermi level it is lowest (0.005) at −0.30 eV.", "The remaining notes are on the crystal's structure and ground state.", "The magnetic order is undecided, since the lowest states are too close to rank with confidence.", "The magnetic order is in doubt, since the runs that ranked the orders may have filled the orbitals differently.", "The ground state's bands, in r²SCAN, touch or overlap only slightly, and that functional can close a real gap."]}, "run_times": {"this_property": ["Our DFT code, r²SCAN single point with density of states (18 atoms, 192 k-points, 20×20×20 k-mesh for the density of states, spin-polarised): 47 min on 16 vCPUs (Intel Xeon)."]}}